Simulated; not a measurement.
{"formula": "Ag2ZnSiS4", "space_group": "Pmn2_1", "property": "point defect", "of": {"defect": "Ag on Zn's site"}, "method": {"name": "r²SCAN supercell at one k-point, searched from several starting structures in PBEsol, corrected for its size, and set against HSE06's band edges", "program": "VASP 6.6.1, with our DFT code for the band edges and the permittivity, and pydefect 0.10.1 for the correction"}, "notes": ["Charges from +3 to −3 were calculated, in a supercell of 48 atoms whose images lie 9.5 Å apart. There, at one mean-value k-point, away from Γ, VASP relaxed 25 defect structures with PBEsol, and then, with r²SCAN, the best at each charge that the defect held. A relaxation stops, often at its first step in the second functional, once it is predicted to gain under 4 meV more in the first or 8 meV in the second, and that gain is counted. One that runs out of steps may have up to 50 meV left. The size correction (after Kumagai and Oba) uses a static permittivity of 7.9 to 8.8 by axis.", "Only the nearest neighbours are listed, so longer bonds may be left out.", "The remaining notes are on the crystal's structure and ground state.", "r²SCAN puts Cu's and Ag's filled d levels too high, so such a compound's gap is typically 0.6 to 1.1 eV too narrow, and can close."], "caution": "Some of these results are doubtful; see the notes after them.", "values": {"stable_charges": null, "transition_levels": null, "formation_energy_with_fermi_level_at_valence_band_top_eV": null, "formation_energy_with_fermi_level_in_mid_gap_eV": null}, "structure": {"cell": {"a": 7.321, "b": 7.045, "c": 6.444}, "sites": [["Ag", "4b", 0.2395, 0.1662, 0], ["Zn", "2a", 0, 0.3614, 0.4809], ["Si", "2a", 0, 0.6637, 0.9849], ["S", "2a", 0, 0.3909, 0.8452], ["S", "2a", 0, 0.6522, 0.3152], ["S", "4b", 0.2387, 0.8196, 0.8904]], "relaxed_in": "r²SCAN", "starting_structure": "a calculated one from the Open Quantum Materials Database"}, "ground_state": {"method": "r²SCAN", "program": "our DFT code", "energy_above_hull_meV_per_atom": 14, "magnetic_order": "none"}, "notes_on_the_results": {"notes": ["The band edges are HSE06's, by our DFT code, 2.5 eV apart. Aligned by the mean electrostatic potential, HSE06's valence-band top lies 0.50 eV below r²SCAN's, and its conduction-band bottom 0.20 eV above r²SCAN's, whose gap is 1.84 eV with the supercell's settings. Unless it is said below, a deep level stays put while those edges move, so its depth changes by that edge's shift.", "The defect's levels aren't settled, since at a charge of −3 the whole cell rearranged. Started from the same rearrangement, the perfect supercell gains nothing that matters in PBEsol, so the rearrangement is the defect's own, and reaches too far for this cell.", "The study goes on without counting those runs of the defect, so none of the numbers below is settled. That leaves no calculated state at a charge of −3, though one there may be stable. It may lie far lower, so any formation energy below may be far too high, and any charge beyond those that were calculated is a guess. As the Fermi level rises through the gap, the defect's charge goes from 0 to −1. (0/−1) lies 0.57 eV above the valence-band top and 1.97 eV below the conduction-band bottom. But one of the defect's orbitals is on the border between those that move with their band edge and those that don't, which leaves its acceptor level (between 0.07 and 0.57 eV above the valence-band top) and its deepest level (between 0.07 and 0.57 eV from the nearer band edge) unsettled.", "At a charge of −1, it has 4 S at 2.51 to 2.55 Å, where Zn had 4 S at 2.31 to 2.37 Å. At a charge of 0, with one unpaired electron and 46% of the atoms' spin on four S and three Ag, it has 4 S at 2.51 to 2.56 Å, where Zn had 4 S at 2.31 to 2.37 Å.", "Formation energy, not settled: −0.34 eV with the Fermi level in mid-gap (0.36 eV at the valence-band top and −1.61 eV at the conduction-band bottom), under the conditions of growth that favour the defect most, with chemical potentials, counted from the elements at 0 K, of −0.28 eV for Ag and −1.98 eV for Zn, in equilibrium with elemental S, solid SiS₂ from the Materials Project and solid Ag₁₀Si₃S₁₁ from the Materials Project. Under the conditions that favour it least, it costs 0.30 eV more. Where the energy is below zero, the defect would form until it had moved the Fermi level.", "At a charge of 0 the defect can capture an electron from the conduction-band bottom, which frees 1.97 eV. Its luminescence isn't settled, since its level (0/−1) turns on whether one of its orbitals moves with a band edge, which is in doubt, so these numbers are only for information. The atoms then move, by 1.5 amu^½ Å in mass-weighted distance, and give 0.13 eV to phonons, so the emission peaks at 1.85 eV. Of that relaxation, 0.08 eV is the correction for the cell's size, mostly for the ions' polarisation beyond it. The motion and its forces are only those within the cell. They relax too little within the cell for the phonons' energy to be told from noise, but by a classical estimate the band is 0.19 eV wide at half its height at 300 K. As it came, that energy is 40 meV, for a Huang–Rhys factor of 3.1, which is only for information. The two states' parabolas cross 6.8 eV up, which is the classical barrier to capture without light. Any error in HSE06's gap passes into these energies.", "At a charge of −3 at least one starting structure didn't settle, or rearranged the whole cell, and is left out. Where Ag has a partly filled d or f shell, its levels are less sure, since r²SCAN misplaces such a shell.", "These further numbers aren't settled. A state at a charge of −3 isn't counted, since the whole cell rearranged. If it is counted, then by r²SCAN's own states, at +3, +2, +1, 0, −1 and −3, the uncounted state at a charge of −3 misses being stable by 1.04 eV. At a charge of 0 the search for a trapped hole found one that is bound by 0.42 eV, but only 20% of it lies on its leading atom. The distortion that traps the hole costs 0.19 eV, so that its light would peak at 1.93 eV.", "The remaining notes are on the crystal's structure and ground state.", "The crystal lies 14 meV per atom above another structure of this formula, one from the Materials Project in space group Pc."], "on_the_method": {"known_error": "This sort of defect wasn't checked systematically, but donors' levels deeper than 0.1 eV were 0.4 eV from measured ones on average, and anion vacancies' 0.6 eV; formation energies were 0.5 eV off for Schottky and Frenkel pairs, nearly all in halides, and a like calculation of neutral oxygen vacancies was 0.8 eV off."}}, "run_times": {"this_property": ["Our DFT code, r²SCAN single point (16 atoms, 36 k-points): 12 s on 4 vCPUs (AMD EPYC).", "Our DFT code, HSE06 single point (16 atoms, 36 k-points): 84 s on 16 vCPUs (AMD EPYC).", "Our DFT code, r²SCAN single point with band energies (16 atoms, 54 k-points, bands at 4 k-points): 16 s on 4 vCPUs (AMD EPYC).", "Our DFT code, r²SCAN DFPT Γ-point phonons, permittivity and Born charges with their ground state (16 atoms, 48 k-points, 150-point k-mesh for the density and further k-points of its own for the field's response): 2.2 min on 16 vCPUs (AMD EPYC).", "pydefect, finite-size charge corrections, 34 runs: 1 to 3 s each on 4 vCPUs (AMD EPYC), summing to 74 s.", "Its runs, timed or not, include those on the perfect crystal, and any on an element, but not those behind its hull of competing phases."]}}